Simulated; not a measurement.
{"formula": "Na2CdGe2S6", "space_group": "Cc", "property": "electric field gradients and quadrupole couplings", "method": {"name": "r²SCAN", "program": "dft", "known_error": "In our tests on 74 crystals, 83 quadrupole couplings of various elements lay typically 10% from the measured ones, and within 25% four times in five, though small ones can be far off."}, "notes": ["The gradients are for atoms at rest. Vzz is the tensor's principal value of largest size. A coupling is the size of eQVzz/h, for the isotope's tabulated quadrupole moment Q (Stone, IAEA, INDC(NDS)-0833, 2021). A site's number counts its element's sites in the structure's order.", "The remaining notes are on the crystal's structure and ground state.", "The gap in r²SCAN is typically 20 to 30% too narrow, by our tests."], "caution": "Some of these results are doubtful; see the notes after them.", "values": {"sites": {"Na1": {"Vzz_1e21_V_per_m2": -0.27, "asymmetry": 0.83, "Vzz_axis": "at 57° to its shortest bond (to S)", "isotope": "23Na", "quadrupole_coupling_size_MHz": 0.686, "highest_NQR_line_MHz": 0.38}, "Na2": {"Vzz_1e21_V_per_m2": 0.47, "asymmetry": 0.76, "Vzz_axis": "at 83° to its shortest bond (to S)", "isotope": "23Na", "quadrupole_coupling_size_MHz": 1.18, "highest_NQR_line_MHz": 0.644}, "Cd": {"Vzz_1e21_V_per_m2": -2.3, "asymmetry": 0.3}, "Ge1": {"Vzz_1e21_V_per_m2": 5.71, "asymmetry": 0.86, "isotope": "73Ge", "quadrupole_coupling_size_MHz": 27.1, "highest_NQR_line_MHz": 4.23}, "Ge2": {"Vzz_1e21_V_per_m2": -7.87, "asymmetry": 0.8, "isotope": "73Ge", "quadrupole_coupling_size_MHz": 37.3, "highest_NQR_line_MHz": 5.88}, "S1": {"Vzz_1e21_V_per_m2": 14.5, "asymmetry": 0.56, "isotope": "33S", "quadrupole_coupling_size_MHz": 24.4, "highest_NQR_line_MHz": 12.8}, "S2": {"Vzz_1e21_V_per_m2": -15.5, "asymmetry": 0.63, "isotope": "33S", "quadrupole_coupling_size_MHz": 26.1, "highest_NQR_line_MHz": 13.9}, "S3": {"Vzz_1e21_V_per_m2": 14.5, "asymmetry": 0.92, "isotope": "33S", "quadrupole_coupling_size_MHz": 24.3, "highest_NQR_line_MHz": 13.7}, "S4": {"Vzz_1e21_V_per_m2": 14.9, "asymmetry": 0.63, "isotope": "33S", "quadrupole_coupling_size_MHz": 24.9, "highest_NQR_line_MHz": 13.3}, "S5": {"Vzz_1e21_V_per_m2": 15.4, "asymmetry": 0.55, "isotope": "33S", "quadrupole_coupling_size_MHz": 25.9, "highest_NQR_line_MHz": 13.6}, "S6": {"Vzz_1e21_V_per_m2": -14.8, "asymmetry": 0.7, "isotope": "33S", "quadrupole_coupling_size_MHz": 24.8, "highest_NQR_line_MHz": 13.4}}}, "structure": {"cell": {"a": 7.338, "b": 12.692, "c": 11.657, "beta": 98.74}, "sites": [["Na", "4a", 0, 0.0091, 0], ["Na", "4a", 0.109, 0.3001, 0.6366], ["Cd", "4a", 0.1693, 0.2503, 0.2895], ["Ge", "4a", 0.0419, 0.6385, 0.512], ["Ge", "4a", 0.3565, 0.0234, 0.7637], ["S", "4a", 0.0962, 0.0553, 0.2746], ["S", "4a", 0.1125, 0.4327, 0.8468], ["S", "4a", 0.304, 0.3417, 0.1265], ["S", "4a", 0.3497, 0.1864, 0.8159], ["S", "4a", 0.3707, 0.2804, 0.485], ["S", "4a", 0.3908, -0.0012, 0.575]], "relaxed_in": "r²SCAN", "starting_structure": "a measured one from the Crystallography Open Database"}, "ground_state": {"method": "r²SCAN", "program": "dft", "energy_above_hull_meV_per_atom": 0, "magnetic_order": "none"}, "notes_on_the_results": {"notes": ["Where the asymmetry is near 1, Vzz's sign and axis say little."]}, "run_times": {"this_property": ["r²SCAN single point with electric field gradients (22 atoms, 75 k-points): 17 s on 16 vCPUs (AMD EPYC)."]}}